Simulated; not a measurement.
{"formula": "Rh5AgIn4", "space_group": "P4/mmm", "property": "band gap", "method": {"name": "HSE06, without phonons or spin–orbit coupling", "program": "dft", "known_error": "In our tests HSE06 closed several narrow gaps, of up to 0.3 eV, and an optical one of 0.75 eV. A zero can also be false where the real crystal has a lower symmetry."}, "structure": {"cell": {"a": 3.201, "c": 15.885}, "sites": [["Rh", "1a", 0, 0, 0], ["Rh", "2g", 0, 0, 0.1996], ["Rh", "2g", 0, 0, 0.3969], ["Ag", "1d", 0.5, 0.5, 0.5], ["In", "2h", 0.5, 0.5, 0.1015], ["In", "2h", 0.5, 0.5, 0.3054]], "relaxed_in": "r²SCAN", "starting_structure": "a calculated one from the Alexandria database"}, "values": {"band_gap_eV": 0.0, "band_gap_with_spin_orbit_eV": null}, "ground_state": {"method": "r²SCAN", "program": "dft", "energy_above_hull_meV_per_atom": 40, "band_gap_eV": 0.0, "magnetic_order": "none"}, "notes_on_the_results": {"notes": ["HSE06 with spin–orbit coupling wasn't run, since so plain a metal would have no gap with it either."]}, "run_times": {"this_property": ["HSE06 single point with band energies (10 atoms, 98 k-points, bands at 12 k-points): 20 s on 16 vCPUs (AMD EPYC)."]}}